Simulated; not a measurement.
{"formula": "ZrFe4Ge2", "space_group": "Pnnm", "property": "electric field gradients and quadrupole couplings", "method": {"name": "r²SCAN", "program": "dft", "known_error": "In our tests on 74 crystals, none a known magnet or with a U, 83 quadrupole couplings lay typically 10% from the measured ones, but small ones can be far off, and in four salts with nearly degenerate d orbitals Fe's Mössbauer splittings were mostly 1.6 to 3 times too large."}, "notes": ["The gradients are for atoms at rest. Vzz is the tensor's principal value of largest size. A coupling is the size of eQVzz/h, for the isotope's tabulated quadrupole moment Q (Stone, IAEA, INDC(NDS)-0833, 2021). A site's number counts its element's sites in the structure's order.", "The gradients are those of the magnetic state, whose order, uneven filling of the orbitals or slight distortion can give a site a gradient or an asymmetry that the structure's symmetry forbids. Where it makes a site's atoms differ, the largest is given. An NQR line leaves out the hyperfine field of that order, which would split it.", "The remaining notes are on the crystal's structure and ground state.", "r²SCAN puts the magnetic metals Cr, Fe and Co too low in energy beside many of their compounds, so one that has been made can seem unstable, most of all where that element is among its competing phases.", "r²SCAN can give a metal moments that are too large, or that the real one lacks, and can choose the wrong order."], "caution": "Some of these results are doubtful; see the notes after them.", "structure": {"cell": {"a": 6.558, "b": 7.505, "c": 4.052}, "sites": [["Zr", "2a", 0, 0, 0], ["Fe", "4g", 0.1392, 0.3751, 0], ["Fe", "4g", 0.4299, 0.147, 0], ["Ge", "4g", 0.2608, 0.6852, 0]], "relaxed_in": "r²SCAN", "starting_structure": "a calculated one, made by putting other elements into a structure from the Materials Project or the Crystallography Open Database and relaxing it with the learned potential PET-OMat"}, "values": {"sites": {"Zr": {"Vzz_1e21_V_per_m2": -5.53, "asymmetry": 0.65, "isotope": "91Zr", "quadrupole_coupling_size_MHz": 23.6, "highest_NQR_line_MHz": 6.6}, "Fe1": {"Vzz_1e21_V_per_m2": 2.69, "asymmetry": 0.17}, "Fe2": {"Vzz_1e21_V_per_m2": 3.56, "asymmetry": 0.06}, "Ge": {"Vzz_1e21_V_per_m2": 2.01, "asymmetry": 0.72, "Vzz_axis": "at 81° to its shortest bond (to Fe)", "isotope": "73Ge", "quadrupole_coupling_size_MHz": 9.52, "highest_NQR_line_MHz": 1.52}}}, "ground_state": {"method": "r²SCAN", "program": "dft", "energy_above_hull_meV_per_atom": 42, "magnetic_order": "ferromagnetic"}, "notes_on_the_results": {"notes": ["By Löwdin's projections, Ge's p orbital along the axis of Vzz holds 1.17 electrons, and the two across it 1.15 each on average. These counts move charge from anions to cations, so they compare only between sites with like neighbours, and to about 0.03 electron. In our tests an imbalance of under 0.2 electron followed the gradient poorly.", "At Zr, Fe1 and Fe2, a coarser mesh of k-points may change the gradient by up to a quarter, or by 0.04 × 10²¹ V/m² where it is small.", "The remaining notes are on the crystal's structure and ground state.", "The crystal's relaxation began in space group P4_2/mnm with 14 atoms in the primitive cell, and didn't keep that symmetry."]}, "run_times": {"this_property": ["r²SCAN single point with electric field gradients, 2 runs (14 atoms, spin-polarised): 47 s (450 k-points) and 89 s (924 k-points) on 16 vCPUs (AMD EPYC).", "r²SCAN single point (14 atoms, 450 k-points, spin-polarised): 60 s on 16 vCPUs (AMD EPYC).", "Together these used 52 vCPU-minutes."]}}